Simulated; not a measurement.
{"formula": "ZrO2", "space_group": "Pca2_1", "property": "relaxed structure and formation energy", "method": {"name": "r²SCAN", "program": "dft", "known_error": "On oxides and halides in our tests, it missed measured formation enthalpies by 0.07 eV per atom and volumes by 1% on average. Its competing phases and elements may have used one too. Put on one zero, their energies agreed within 0.13 meV per atom in nine of ten, but about one magnetic run in fifty ended in another state."}, "notes": ["A learned potential took the relaxation's first steps, and DFT finished it. No distortion of lower symmetry was looked for, except any that an order of spins or orbitals brings, so the crystal may be unstable against one.", "The hull is built from a list of measured and predicted phases of these elements, in the same method. Most of those were relaxed by a learned potential and then loosely by DFT, which in a few left the potential's cell as it was.", "In our tests the cohesive energies of 22 transition metals missed by 0.4 eV per atom on average, and a compound carries its elements' errors in proportion.", "A label such as O1 counts that element's sites, in the structure's order.", "The formation energy is relative to ω-Zr (lower in r²SCAN than its usual form) and O₂ molecules.", "The gap in r²SCAN is typically 20 to 30% too narrow, by our tests."], "caution": "Some of these results are doubtful; see the notes after them.", "structure": {"cell": {"a": 5.287, "b": 5.073, "c": 5.098}, "sites": [["Zr", "4a", 0.0306, 0.2336, 0], ["O", "4a", 0.1342, 0.4323, 0.3582], ["O", "4a", 0.2294, 0.9637, 0.7512]], "relaxed_in": "r²SCAN", "before_relaxation": {"source": "a calculated one from the Materials Project", "space_group": "Pca2_1", "cell": {"a": 5.283, "b": 5.075, "c": 5.101}, "sites": [["Zr", "4a", 0.0303, 0.2335, 0], ["O", "4a", 0.135, 0.4326, 0.3571], ["O", "4a", 0.2299, 0.9633, 0.7518]]}}, "values": {"formation_energy_eV_per_atom": -3.725, "energy_above_hull_meV_per_atom": 17, "cohesive_energy_eV_per_atom": 7.52, "band_gap_eV": 4.4, "gap_is_direct": false, "least_direct_gap_eV": 4.52, "density_g_per_cm3": 5.99, "volume_Å3_per_atom": 11.39, "magnetic_order": "none", "dimensions_of_bonding": 3, "is_polar": true, "nearest_neighbours_Å": {"Zr–O": 2.04}, "neighbours": {"Zr": "7 O at 2.04 to 2.27 Å", "O1": "3 Zr (1 at 2.04 and 2 at 2.16 Å)", "O2": "4 Zr at 2.13 to 2.27 Å"}, "shortest_distances_of_other_pairs_Å": {"Zr–Zr": 3.45}, "lowest_mixture_of_other_formulas": [{"formula": "Zr7O13", "space_group": "P-1", "share_of_atoms": 0.952, "formation_energy_eV_per_atom": -3.545, "structure_is_by_analogy": true}, {"formula": "O2", "space_group": "C2/m", "share_of_atoms": 0.048, "formation_energy_eV_per_atom": -0.028, "structure_is_from": "the Materials Project"}], "energy_above_that_mixture_meV_per_atom": -348}, "measured": ["Measured on ZrO2 (phase not stated): band gap 5.6 eV (nominal reported gap).", "Measured on ZrO2 (phase not stated): band gap 5.8 eV (gate oxide).", "Measured on ZrO2 (phase not stated): band gap 5.8 eV (indirect).", "Measured on ZrO2 (P21/c): cohesive energy 7.59 eV per atom (atomization enthalpy at 298 K, from measured heats, thermochemical cycle).", "Measured on ZrO2 (phase not stated): cohesive energy 7.6 eV per atom.", "Measured on ZrO2 (monoclinic, P21/c): density 5.82 g/cm³.", "Measured on ZrO2 (monoclinic, P21/c): density 5.83 g/cm³ (theoretical (fully dense)).", "Measured on ZrO2 (monoclinic, P21/c): density 5.7 g/cm³ (given as specific gravity).", "Measured on ZrO2 (phase not stated): formation enthalpy -1098 kJ/mol (298.15 K).", "Measured on ZrO2 (phase not stated): formation enthalpy -1090 kJ/mol (298 K).", "Measured on ZrO2 (baddeleyite, P21/c): formation enthalpy -1097.5 kJ/mol (298.15 K).", "Measured on ZrO2 (monoclinic, P21/c): smallest direct gap 5.3 eV (electron energy loss spectroscopy).", "Measured: volume 11.28 Å³/atom (diffraction)."], "notes_on_the_results": {"notes": ["Through its 7 O, Zr shares edges with 6 Zr, and corners with 6 Zr.", "The crystal lies 17 meV per atom above another structure of this formula, a measured one (COD 2300296) in space group P2_1/c. That structure has a formation energy of −3.742 eV per atom and 11.8 Å³ per atom, and is listed with 12 atoms in its primitive cell. On its own mesh of k-points, that structure's gap is 4.2 eV in r²SCAN.", "No moments survive from a start with parallel spins.", "The band gap is indirect, from Γ to a point near k = (0.27, 0.44, 0.39). The least direct gap lies at a point near k = (0.07, 0.5, 0). Here k is in the reciprocal axes of the conventional cell."]}, "run_times": {"relaxation_and_ground_state": ["r²SCAN single point, 2 runs (12 atoms): 9 s (72 k-points, spin-polarised) and 9 s (300 k-points) on 4 vCPUs (AMD EPYC).", "r²SCAN relaxation (12 atoms, 72 k-points, 6 steps): 8 s on 4 vCPUs (AMD EPYC).", "r²SCAN single point with band energies, 3 runs (12 atoms, 72 k-points): from 5 s (bands at 7 k-points) to 10 s (bands at 95 k-points) on 4 vCPUs (AMD EPYC), summing to 21 s.", "Together these used 3.1 vCPU-minutes."]}}